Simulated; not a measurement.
{"formula": "Dy2SiO4Se", "space_group": "Pbcm", "property": "dielectric response", "method": {"name": "r²SCAN perturbation theory, at 0 K", "program": "our DFT code", "known_error": "In our tests against measurements, in r²SCAN, electronic permittivities of main-group and closed-shell compounds were typically 4% too high (65 crystals), and static ones under 20 were 4% off (85, mostly measured at room temperature); in oxides with 4f in the core, three electronic ones were within 7% and four static ones under 30 were 1 to 22% off."}, "notes": ["The indices and the reflectance, at normal incidence, hold well below the gap and above the vibrations, and the polarisability is by Clausius and Mossotti's relation. A single permittivity is a mean over directions, and the single index and the reflectance follow from the mean electronic permittivity. The principal indices are listed lowest first, and the birefringence is their spread.", "Tensors have x along a and y in the plane of a and b, and a Born tensor is that of the atom at its site's listed position, with a row for each direction of the field. An element's sites are numbered in the structure's order.", "The listed frequencies are harmonic, at Γ and transverse, with each degenerate set given once. Stability away from Γ wasn't calculated.", "The remaining notes are on the crystal's structure and ground state.", "Dy is calculated as trivalent, with its 4f electrons held in the core, so their moment and levels are left out. Its PAW file is pslibrary's, regenerated with an added f projector that was set by agreement with VASP.", "The gap in r²SCAN is usually too narrow, but the 4f levels that are left out, above all Pr's and Tb's, can really lie inside a wide gap, and make the real one narrower still."], "values": {"static_permittivity": 18.8, "electronic_permittivity": 4.79, "ionic_permittivity": 14.0, "refractive_index": 2.19, "principal_refractive_indices": [2.179, 2.183, 2.202], "birefringence": 0.024, "reflectance_below_the_gap": 0.139, "electronic_polarisability_Å3_per_formula_unit": 14.9, "static_permittivity_tensor": [[14.7, 0, 0], [0, 16.7, 0], [0, 0, 25.0]], "electronic_permittivity_tensor": [[4.77, 0, 0], [0, 4.85, 0], [0, 0, 4.75]], "born_charges_e": [{"site": "Dy1", "mean": 4.05, "tensor": [[3.8, 0, 0], [0, 4.12, -0.02], [0, 0.21, 4.24]]}, {"site": "Dy2", "mean": 3.97, "tensor": [[4.2, -0.21, 0], [-0.11, 4.1, 0], [0, 0, 3.6]]}, {"site": "Si", "mean": 3.38, "tensor": [[3.76, 0, 0], [0, 2.75, -0.05], [0, -0.21, 3.64]]}, {"site": "O1", "mean": -2.31, "tensor": [[-2.13, -0.24, -0.06], [-0.32, -2.52, 0.21], [-0.07, 0.15, -2.29]]}, {"site": "O2", "mean": -2.32, "tensor": [[-2.63, -0.34, 0.05], [-0.21, -1.92, 0.12], [-0.02, 0.06, -2.4]]}, {"site": "Se", "mean": -2.14, "tensor": [[-2.25, 0.36, 0], [0.41, -2.08, 0], [0, 0, -2.1]]}], "infrared_active_frequencies_cm-1": [48, 65, 99, 102, 105, 117, 127, 128, 135, 160, 170, 176, 222, 233, 251, 258, 278, 288, 298, 324, 372, 382, 400, 418, 443, 528, 535, 538, 552, 837, 852, 867, 929, 946, 978], "permittivity_that_each_adds": [2.54, 1.57, 0.22, 0.94, 0.04, 0.46, 0.0, 2.5, 0.24, 0.53, 0.0, 0.67, 0.1, 1.1, 0.64, 0.32, 0.08, 0.77, 0.01, 0.04, 0.01, 0.01, 0.0, 0.19, 0.17, 0.13, 0.18, 0.0, 0.03, 0.09, 0.01, 0.14, 0.08, 0.16, 0.02], "other_optical_frequencies_cm-1": [59, 66, 68, 76, 88, 96, 107, 109, 117, 119, 126, 131, 133, 137, 141, 142, 152, 162, 163, 173, 182, 235, 236, 247, 259, 260, 266, 272, 281, 285, 300, 324, 325, 331, 353, 363, 363, 385, 452, 455, 464, 471, 513, 521, 565, 568, 570, 592, 838, 847, 853, 854, 879, 932, 936, 939, 942, 944], "highest_polar_longitudinal_frequency_cm-1": 1001}, "structure": {"cell": {"a": 5.998, "b": 6.927, "c": 10.76}, "sites": [["Dy", "4c", 0.1079, 0.25, 0], ["Dy", "4d", 0.3687, 0.5292, 0.25], ["Si", "4c", 0.6124, 0.25, 0], ["O", "8e", 0.2245, 0.5691, 0.032], ["O", "8e", 0.4458, 0.2398, 0.6204], ["Se", "4d", 0.076, 0.8752, 0.25]], "relaxed_in": "r²SCAN", "starting_structure": "a calculated one from the Materials Project"}, "ground_state": {"method": "r²SCAN", "program": "our DFT code", "energy_above_hull_meV_per_atom": 0, "magnetic_order_without_4f_moments": "none"}, "notes_on_the_results": {"notes": ["Of the 14.0 that the ions add to the mean permittivity, 2.54 comes from the vibration at 48 cm⁻¹ (kinetic energy 84% Dy), 2.50 from that at 128 cm⁻¹ (61% Se and 33% Dy) and 1.57 from that at 65 cm⁻¹ (54% Dy and 45% Se). The polar vibrations' mean frequency, weighted by what each adds and taken over inverse squares, is 86 cm⁻¹.", "The lowest optical vibration's kinetic energy is 84% Dy, and the highest one's 55% O and 45% Si.", "The structure's symmetry forbids piezoelectricity."]}, "run_times": {"this_property": ["Our DFT code, r²SCAN DFPT Γ-point phonons, permittivity and Born charges with their ground state (32 atoms, 24 k-points, 192-point k-mesh for the field's response in a reduced basis): 15 min on 16 vCPUs (AMD EPYC)."]}}